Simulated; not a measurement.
{"property": "formation energy and charge levels of a defect in a 2D semiconductor or insulator", "host": "monolayer MoS₂ (2H) under 4% biaxial tension", "formula": "MoS2", "defect": "Re on a site of Mo", "symbol": "Re_Mo", "series": ["Atoms on a site of Mo, in monolayer MoS₂ under 4% biaxial tension, with what is put in changing", "Re_Mo in monolayer MoS₂, with the biaxial strain changing"], "method": "Plane-wave PAW DFT in our DFT code, on a free-standing monolayer that repeats only in its plane, with no symmetry and no vibrations. r²SCAN+rVV10 made 54 rough relaxations in a cell of 48 sites at one k-point, from different sites, remade bonds, random moves and net spins, and from the lowest neutral shapes among 120 relaxations in the learned potential PET-MAD and in another. r²SCAN+rVV10 relaxed the lowest few at each charge in the main cell of 108 sites at Γ, and HSE06, which has no dispersion here, relaxed the lowest few of those, and each charge's shape at the next. r²SCAN+rVV10 also tried HSE06's lowest. rev-vdW-DF2 relaxed only r²SCAN+rVV10's lowest, or failing that HSE06's. Each of these three functionals has its own lattice, which is strained and held. Forces were brought under 0.025 eV/Å. The charges from −2 to +2 were tried. The screened hybrid is a single point on HSE06's structure. It is r²SCAN with a share of exact exchange that follows the sheet's calculated screening, from 5% at short range to 100% at long range. Spin–orbit coupling is only in the values that name it, which are single points with any moment along the normal. Each listed charge's lowest state in the main cell was tested by our DFT code's search for lower electronic states. A charged cell is corrected to a lone defect by our own form of the dielectric-slab correction (after Komsa and others, Phys. Rev. X 4, 031044), with r²SCAN+rVV10's static polarisabilities and the far atoms' potentials.", "lab_check_and_known_error": "This kind missed its lab check for levels, sites and ionisation energies, and passed it for the type of doping. The levels were measured by tunnelling in Mo and W dichalcogenides on substrates, while these sheets are free, and are themselves uncertain by 0.1 to 0.35 eV. With spin–orbit shifts added, HSE06's one-electron levels missed 21 measured depths by 0.30 eV on average (14% of the gap, against a mark of 10%), mostly by being shallower, and ordered 87% of clearly different pairs rightly. Its charge transition levels missed 12 by 0.29 eV (15%), the screened hybrid's by 0.27 (14%), and both ordered only 55% rightly. HSE06 had the measured type of doping in 24 of 26 cases, and the site, shape or spin in 10 of 14, some of them measured on thicker crystals, and two hosts' ionisation energies missed by 3% on average. Before doubtful measurements were set aside those were 25 of 29, 10 of 15 and, for three hosts, 6%. No formation energy was checked against a measurement. In r²SCAN+rVV10, and mostly in Mo and W dichalcogenides, a cell about twice as large moved formation energies and levels by 0.02 eV on average (under 1% of the mean energy or gap), though a shallow carrier's can move by 0.2. In that functional VASP repeated 49 formation energies to 0.02 eV on average (0.7% of their mean size), and 99 levels to under 0.01 eV (0.3% of the gap). In 59 cases from across this kind, a search with three times the starts found an HSE06 state that was over 0.1 eV lower (4% of a typical gap) at 10 of 195 charges, by up to 0.85 eV, though at none in a Mo or W dichalcogenide.", "definitions": "A defect counts as named while its guests stay near their sites and no other atom leaves its own by most of a bond. Other defects of the same atoms, such as swaps, weren't searched in full. Charge transition levels are thermodynamic, between the lowest shapes and spins found at each charge, and include the weakly screened energy of charging a sheet in vacuum. Of the band gaps, only the screened hybrid's and G₀W₀'s have that energy too, so a level just beyond another method's edge (a negative depth) can be inside a free sheet's gap. The screened hybrid's depths can be a few tenths of an eV too large, as its gap is mostly wider than G₀W₀'s and lacks spin–orbit coupling. A substrate or a dielectric would narrow the gap, and make donors and acceptors shallower. A carrier spreads over the cell if its mean weight on the outer half of the atoms is over 60% of that on all. A charge that is only such a carrier isn't counted, and a method that doesn't hold a charge has no value for its levels. A defect that is positive at mid-gap acts as a donor, and one that is negative as an acceptor, while a neutral one may still be a deep trap. There two charges are given where a level lies within 0.1 eV, and a neutral defect's spread carrier counts as given up. The screening length is 2π times the in-plane polarisability. One-electron levels are Kohn–Sham eigenvalues above that method's valence band, aligned by the far atoms with no charge correction. They're among the ten bands on either side of the last filled one, less those that spread over the cell. Without spin or spin–orbit coupling each holds two electrons. HSE06's solid reservoirs have r²SCAN+rVV10's cells, which are scaled to its own minimum unless they hold layers, chains or molecules. In a limit that is rich in one of the host's elements, the monolayer sets the other's, and no further compound is considered. A method in which the monolayer is unstable against its elements has no such limits. Heights count from the bent sheet, and nearest atoms are in Å from the defect's middle, with z along the normal. Moments are Hirshfeld's. A small v is a vacancy.", "notes": ["HSE06 suits metals poorly, so its formation energies that rest on metallic Re are less sure, though the levels don't rest on that. In HSE06, r²SCAN+rVV10 and rev-vdW-DF2 that metal has a cohesion of about 6.8, 8.0 and 8.1 eV an atom.", "At the charge +2, r²SCAN+rVV10 didn't hold a further hole at the defect.", "At the charge -1, r²SCAN+rVV10 didn't hold a further electron at the defect.", "At the charge -2, r²SCAN+rVV10 didn't hold a further electron at the defect."], "host_values": {"lattice_constants_Å": {"HSE06": [3.276], "r²SCAN+rVV10": [3.299], "rev-vdW-DF2": [3.297]}, "bonds_in_HSE06_Å": {"Mo–S": [2.42]}, "band_gap_eV": {"HSE06": 1.29, "screened hybrid": 1.76, "r²SCAN+rVV10": 0.88, "rev-vdW-DF2": 0.9, "r²SCAN+rVV10 with spin–orbit coupling": 0.88}, "valence_band_from_the_vacuum_eV": {"HSE06": -6.16, "screened hybrid": -6.36, "r²SCAN+rVV10": -5.9, "rev-vdW-DF2": -5.94, "r²SCAN+rVV10 with spin–orbit coupling": -5.9}, "static_screening_length_in_r²SCAN+rVV10_Å": 46.4, "formation_energy_eV_per_formula_unit": {"HSE06": -2.77, "r²SCAN+rVV10": -2.63, "rev-vdW-DF2": -2.54}}, "formation_energy_when_neutral_eV": {"caution": "Some of these results are doubtful; see the notes after them.", "from hcp Re and bcc Mo": {"HSE06": 1.59, "r²SCAN+rVV10": 1.65, "rev-vdW-DF2": 1.62}, "on the two limits": "They are lower bounds, since a guest's own compounds with the host's elements may form first, which can raise them by several eV.", "Mo-rich, with Re from hcp Re": {"HSE06": 1.59, "r²SCAN+rVV10": 1.65, "rev-vdW-DF2": 1.62}, "S-rich, with Re from hcp Re": {"HSE06": -1.18, "r²SCAN+rVV10": -0.98, "rev-vdW-DF2": -0.92}, "notes_on_the_results": {"caution": ["The defect overlaps its images, so this value depends on the cell's size. In r²SCAN+rVV10 it moves by +0.18 eV from Γ to the zone's boundary."]}}, "charge_with_the_Fermi_level_at_mid_gap": {"HSE06": "+1 or 0", "screened hybrid": "+1 or 0", "r²SCAN+rVV10": "+1 or 0", "rev-vdW-DF2": "+1 or 0"}, "charges_stable_within_the_gap": {"HSE06": [1, 0], "screened hybrid": [1, 0]}, "charge_transition_levels": [{"transition": "(+1/0)", "caution": "Some of these results are doubtful; see the notes after them.", "from_the_vacuum_eV": {"HSE06": -5.43, "screened hybrid": -5.39, "r²SCAN+rVV10": -5.5, "rev-vdW-DF2": -5.49, "r²SCAN+rVV10 with spin–orbit coupling": -5.5}, "above_the_valence_band_eV": {"HSE06": 0.73, "screened hybrid": 0.97, "r²SCAN+rVV10": 0.4, "rev-vdW-DF2": 0.45, "r²SCAN+rVV10 with spin–orbit coupling": 0.4}, "below_the_conduction_band_eV": {"HSE06": 0.56, "screened hybrid": 0.79, "r²SCAN+rVV10": 0.48, "rev-vdW-DF2": 0.45, "r²SCAN+rVV10 with spin–orbit coupling": 0.48}, "notes_on_the_results": {"caution": ["The defect overlaps its images, so this value depends on the cell's size. In r²SCAN+rVV10 it moves by +0.18 eV from Γ to the zone's boundary."]}}], "agreement_of_the_methods": "HSE06, r²SCAN+rVV10 and rev-vdW-DF2 agree on the sign of the formation energy from the elements, and span 0.06 eV, or 4% of the largest. HSE06, screened hybrid, r²SCAN+rVV10 and rev-vdW-DF2 agree on its charge at mid-gap, though a level lies close to there. From the vacuum, the 4 functionals' (+1/0) levels span 0.11 eV, or 9% of HSE06's gap.", "states": [{"charge": 1, "method": "HSE06", "net_spin_μB": 0, "structure": "One Re lies on a site of Mo, with 6 S at 2.40 Å and 6 Mo at 3.27 Å.", "Bader_charges_e": ["Re +1.08"], "one_electron_levels_in_the_gap_eV": {"HSE06": [], "r²SCAN+rVV10 with spin–orbit coupling": []}, "charge_correction_eV": 0.7, "nearest_atoms": ["Re 0.00 0.00 0.00", "S 0.00 1.87 1.50", "S 0.00 1.87 -1.50", "S 1.62 -0.93 1.50", "S 1.62 -0.93 -1.50", "S -1.62 -0.93 1.50", "S -1.62 -0.93 -1.50", "Mo -1.64 2.83 0.00", "Mo 1.64 2.83 0.00", "Mo -3.27 0.00 0.00", "Mo -1.63 -2.83 0.00", "Mo 1.63 -2.83 0.00", "Mo 3.27 0.00 0.00"]}, {"charge": 0, "method": "HSE06", "net_spin_μB": 1, "structure": "One Re lies on a site of Mo, with 6 S at 2.39 Å and 6 Mo at 3.28 Å.", "largest_moments_μB": ["Re 0.19", "Mo 0.11", "Mo 0.11", "Mo 0.11", "Mo 0.10", "Mo 0.10", "Mo 0.10"], "Bader_charges_e": ["Re +1.10"], "one_electron_levels_in_the_gap_eV": {"HSE06": ["0.91: up, filled, 72% on Mo, 18% on S, 10% on Re"], "r²SCAN+rVV10 with spin–orbit coupling": ["0.68: filled"]}, "nearest_atoms": ["Re 0.00 0.00 0.00", "S 1.62 -0.94 -1.49", "S -1.62 -0.94 1.49", "S -1.62 -0.94 -1.49", "S 0.00 1.87 1.49", "S 0.00 1.87 -1.49", "S 1.62 -0.94 1.49", "Mo -1.65 2.84 0.00", "Mo -3.28 0.01 0.00", "Mo 1.63 -2.85 0.00", "Mo 3.28 0.01 0.00", "Mo 1.65 2.84 0.00", "Mo -1.63 -2.85 0.00"]}], "run_times": ["r²SCAN+rVV10 single point in our DFT code (48 atoms): 20 s on 4 vCPUs (AMD EPYC).", "r²SCAN+rVV10 rough relaxations of the search, up to eight in turn, in our DFT code, 13 runs (48 atoms): 54 to 2,096 s each on 4 vCPUs (AMD EPYC, Intel Xeon).", "relaxations with a learned potential, and not DFT (48 atoms): 6 s on one shared H100.", "relaxations with the learned potential PET-MAD, and not DFT (48 atoms): 83 s on 16 vCPUs (Intel Xeon).", "r²SCAN+rVV10 single point in our DFT code, 4 runs (108 atoms): 23 to 656 s each on 16 vCPUs (AMD EPYC, Intel Xeon).", "r²SCAN+rVV10 relaxation in our DFT code, 6 runs (108 atoms): 71 to 228 s each on 16 vCPUs (AMD EPYC, Intel Xeon).", "HSE06 single point in our DFT code (108 atoms): 11 s on one H200.", "HSE06 relaxation in our DFT code, 2 runs (108 atoms): 10 to 17 s each on one H100.", "HSE06 search for a lower electronic state in our DFT code, 2 runs (108 atoms): 41 to 42 s each on one H100.", "r²SCAN+rVV10 search for a lower electronic state in our DFT code, 2 runs (108 atoms): 199 to 436 s each on 16 vCPUs (AMD EPYC, Intel Xeon).", "screened hybrid single point in our DFT code (108 atoms): 22 s on one H200.", "screened hybrid single point with a search for a lower electronic state in our DFT code, 2 runs (108 atoms): 33 to 109 s each on one H100.", "rev-vdW-DF2 single point in our DFT code (108 atoms): 31 s on 16 vCPUs (AMD EPYC).", "rev-vdW-DF2 relaxation with a search for a lower electronic state in our DFT code, 2 runs (108 atoms): 126 to 346 s each on 16 vCPUs (Intel Xeon).", "r²SCAN+rVV10 spin–orbit single point in our DFT code (108 atoms): 16 s on one H200.", "r²SCAN+rVV10 spin–orbit single point with a search for a lower electronic state in our DFT code, 2 runs (108 atoms): 26 to 37 s each on one H100."]}